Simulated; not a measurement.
{"formula": "AgTeO4", "space_group": "P2_1/c", "property": "band gap and magnetic moments under pressure", "method": {"name": "r²SCAN, from cells of slightly less and more volume with the shape and atoms relaxed, at 0 K", "program": "dft", "known_error": "In our tests of r²SCAN on nine mostly stiff crystals without moments, the gap's dE/d ln V was on average 1.0 eV from the measured one and its dE/dP 7 meV per GPa, though a soft crystal's error per GPa can be many times that, and those tests say nothing of a magnet's slopes."}, "notes": ["The slopes leave out spin–orbit coupling, which can change them.", "The remaining notes are on the crystal's structure and ground state.", "r²SCAN can choose the wrong magnetic order, or give one to a crystal that really has none."], "caution": "Some of these results are doubtful; see the notes after them.", "structure": {"cell": {"a": 5.679, "b": 4.829, "c": 5.393, "beta": 105.21}, "sites": [["Ag", "2a", 0, 0, 0], ["Te", "2d", 0.5, 0, 0.5], ["O", "4e", 0.1785, 0.1429, 0.3744], ["O", "4e", 0.3863, 0.6896, 0.2687]], "relaxed_in": "r²SCAN", "starting_structure": "a guess, made by putting other elements into another crystal's structure, and relaxing or resizing it with learned potentials"}, "values": {"gap_slope_with_pressure_meV_per_GPa": 5.7, "gap_slope_with_log_volume_eV": -0.62, "least_direct_gap_slope_with_log_volume_eV": -0.56, "log_moment_slope_with_log_volume": -0.41, "hydrostatic_bulk_modulus_GPa": 110}, "ground_state": {"method": "r²SCAN", "program": "dft", "energy_above_hull_meV_per_atom": 0, "band_gap_eV": 0.19, "band_gap_with_spin_orbit_eV": 0.16, "magnetic_order": "antiferromagnetic"}, "notes_on_the_results": {"notes": ["With 1% less and more volume (steps of 0.01 in ln V), and the shape and atoms relaxed, in the same magnetic order, the pressure changes by +1.14 and −1.06 GPa, which is a bulk modulus of 110 GPa. Each 1% of volume changes a by 0.63%, b by 0.22% and c by 0.31%, and the angles too.", "The r²SCAN gap changes by +7 meV when squeezed and by −6 meV when stretched, so dE/d ln V is −0.62 eV and dE/dP is 5.7 meV per GPa.", "The least direct gap changes by +6 meV when squeezed and by −5 meV when stretched, so its dE/d ln V is −0.56 eV and its dE/dP is 5.1 meV per GPa.", "The integral of the spin density's size, which is 0.11 μB per atom, changes by +0.40% when squeezed and by −0.42% when stretched, so d ln m/d ln V is −0.41.", "A slope of under 1 eV in the volume is within the method's error, so even its sign is unsure.", "The remaining notes are on the crystal's structure and ground state.", "Learned potentials relaxed some other structures of this formula and put them higher, and DFT didn't calculate them, so one may still be lower.", "Without a U, the gap in r²SCAN of a compound with moments on an open d shell can be several times too narrow."]}, "run_times": {"this_property": ["r²SCAN relaxation in a fixed cell, 7 runs (24 atoms, 140 k-points, spin-polarised): from 21 s (1 step) to 52 s (4 steps) on 16 vCPUs (AMD EPYC), summing to 4.0 min.", "r²SCAN single point with band energies, 3 runs (24 atoms, 140 k-points, spin-polarised): from 36 s (bands at 123 k-points) to 41 s (bands at 152 k-points) on 16 vCPUs (AMD EPYC), summing to 1.9 min.", "Together these used 96 vCPU-minutes."]}}